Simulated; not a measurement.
{"material": "amorphous Si₇₀P₂₁Ca₉ oxide", "family": "silicate glasses and oxynitrides", "design": {"base": "Si", "second": "Ca", "second_percent": 9, "third": "P", "third_percent": 21, "fourth": null, "fourth_percent": 0, "nitrogen": 0}, "nominal_atomic_percent": {"Ca": 2.99, "O": 66.83, "P": 6.97, "Si": 23.22}, "method": "The learned potential PET-MAD-S 1.6 cooled 6 melts of about 100 atoms (starting temperature 3800 to 4400 K) at 83 to 98 K/ps, with its pressure corrected to DFT's, to 45% of their starting temperature, and then to 300 K in a few ps. r²SCAN+rVV10 then relaxed each glass's atoms and volume at 0 K. Springs kept the hot anions from pairing. So fast a quench leaves more disorder than a real glass has, and the composition may really crystallise or unmix. VASP then calculated the cells in r²SCAN+rVV10 at one k-point, without spin. A cell counts as relaxed if no force is over 0.15 eV/Å. A learned potential proposes how the ions follow a strain or a field, and directions in which it slides are pinned. That can leave one cell's modulus a fifth too high. The moduli are Voigt's averages, an upper bound. Neighbours are counted within 1.32 times the cation's usual distance to its three nearest anions, and their means are over the cations. The mean bond length averages each kind of bond's median. The formation energy is from the elements' crystals and molecules, whose runs had their own cutoff and k-meshes, with no correction. The electrons' responses are plain r²SCAN's. The spectrum is of independent electrons on a finer mesh, with the empty bands raised by HSE06's shift. Tauc's line is fitted where α is 30,000 to 200,000 per cm, and no gap is given where it ends well below the cells' lowest transitions. The index is at 633 nm, from ε∞ in a finite field, with that spectrum's dispersion.", "check_against_measurements": {"summary": "Against measurements on dense films and bulk glasses of oxides and oxynitrides, this method's mean error, and its root-mean-square error in a change, were: density 1% low and 5% (45 cases); Young's modulus 18% low and 21% (29 cases); index 1% high and 3% (34 cases); dielectric constant κ 3% low and 37% (76 cases); Tauc gap 13% low and 23% (31 cases, and 1 with no value). Over amorphous materials of all sorts, they were 1% high and 2% for 50 bond lengths, and 1% high and 13% for 53 coordination numbers. No formation energy or thermal conductivity was compared.", "properties": {"density": {"bar": "met", "least_change_taken_as_resolved": "12%"}, "Young's modulus": {"bar": "missed, with an error in a change of 21% (23% among films), against a bar of 11% and 64% for predicting no change", "least_change_taken_as_resolved": "26%"}, "refractive index": {"bar": "missed, with an error in a change of 4.1% among films, against a bar of 3.5% and 19% for predicting no change", "least_change_taken_as_resolved": "7%"}, "dielectric constant κ": {"bar": "missed, with an error in a change of 37% (45% among films), against a bar of 15% and 90% for predicting no change", "least_change_taken_as_resolved": "57%"}, "Tauc gap": {"bar": "missed, with an error in a change of 23%, against a bar of 9% and 39% for predicting no change", "least_change_taken_as_resolved": "26%"}, "mean bond length": {"bar": "missed, with an error in a change of 2.7% among films, against a bar of 2% and 22% for predicting no change", "least_change_taken_as_resolved": "4%"}, "mean coordination number": {"bar": "missed, with an error in a change of 13% (15% among films), against a bar of 10% and 69% for predicting no change", "least_change_taken_as_resolved": "17%"}}}, "density_g_per_cm3": {"mean": 2.391, "standard_error": 0.033, "cells": 6}, "youngs_modulus_gpa": {"mean": 59.404, "standard_error": 2.112, "cells": 5}, "refractive_index": {"mean": 1.498, "standard_error": 0.009, "cells": 4}, "static_dielectric_constant": {"mean": 4.573, "standard_error": 0.128, "cells": 4}, "tauc_gap_ev": {"mean": 7.448, "standard_error": 0.097, "cells": 4}, "mean_coordination": {"mean": 4.182, "standard_error": 0.018, "cells": 6}, "mean_bond_length_angstrom": {"mean": 1.699, "standard_error": 0.003, "cells": 6}, "formation_energy_ev_per_atom": {"mean": -2.861, "standard_error": 0.013, "cells": 6}, "reuss_lower_bound_on_youngs_modulus_gpa": 51.742, "neighbours": {"Ca": {"O": {"number": 5.667, "median_distance_angstrom": 2.375}}, "O": {"Ca": {"number": 0.256, "median_distance_angstrom": 2.375}, "P": {"number": 0.421, "median_distance_angstrom": 1.55}, "Si": {"number": 1.398, "median_distance_angstrom": 1.62}}, "P": {"O": {"number": 4.0, "median_distance_angstrom": 1.55}}, "Si": {"O": {"number": 4.043, "median_distance_angstrom": 1.62}}}, "spectrum": {"note": "Near and below the gap it includes the defect states that so fast a quench leaves.", "photon_energy_ev": [6.4, 6.9, 7.4, 7.9, 8.4, 8.9, 9.4, 9.9, 10.4], "epsilon_2": [0.007, 0.018, 0.045, 0.088, 0.182, 0.371, 0.647, 0.996, 1.344]}, "notes_on_the_results": {"remarks": ["Cell 5 gave no elastic constants. They came out unstable, which this method's noise can cause.", "HSE06's highest filled and lowest empty levels at Γ, which may be a defect's, lie 5.76, 5.65, 6.35, 6.44 eV apart in the cells. It puts the six levels on each side of the gap 1.13 eV further apart, on average, than r²SCAN does.", "Tauc's line is fitted to the cells' mean r²SCAN spectrum of independent electrons, raised by that much, where α is 30,000 to 200,000 cm⁻¹. α first reaches 10,000 cm⁻¹ at 7.35 eV and 100,000 cm⁻¹ at 9.00 eV.", "The cells' own indices are 1.509, 1.508, 1.471, 1.501, and those cells' mean density is 2.367 g/cm³."]}, "run_times": ["melt and quench on the learned potential PET-MAD-S 1.6 (with VASP's single points, to correct its pressure), 6 runs (96 to 103 atoms): 6,326 to 9,126 s each on 4 vCPUs (AMD EPYC).", "r²SCAN+rVV10 relaxation in VASP, 6 runs (96 to 103 atoms): 228 to 824 s each on 16 vCPUs (AMD EPYC, Intel Xeon).", "r²SCAN response to a field in VASP, 4 runs (96 to 103 atoms): 1,224 to 2,839 s each on 16 vCPUs (AMD EPYC).", "r²SCAN response to a field in VASP (again, by damped steps, as the Born charges had missed their sum rule), 4 runs (96 to 103 atoms): 1,812 to 2,414 s each on 16 vCPUs (AMD EPYC).", "r²SCAN+rVV10 force constants in VASP, 4 runs (96 to 103 atoms): 394 to 751 s each on 16 vCPUs (AMD EPYC).", "r²SCAN+rVV10 elastic constants in VASP, 5 runs (96 to 103 atoms): 846 to 1,414 s each on 16 vCPUs (AMD EPYC).", "HSE06 levels in VASP, 4 runs (96 to 103 atoms): 159 to 360 s each on 16 vCPUs (AMD EPYC, Intel Xeon).", "r²SCAN optical spectrum in VASP, 4 runs (96 to 103 atoms): 516 to 1,106 s each on 16 vCPUs (AMD EPYC).", "r²SCAN+rVV10 elastic constants in VASP, with no result: 1,118 s on 16 vCPUs (AMD EPYC)."]}